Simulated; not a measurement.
{"material": "amorphous La₀.₈Y₀.₂O₁.₅ on 4H-SiC", "family": "amorphous insulators on GaN and silicon carbide", "design": {"channel": "4H-SiC", "host": "La", "guest": "Y", "share": 0.2, "nitrogen": 0}, "what": "one periodic stack of partly crystallised La₀.₈Y₀.₂O₁.₅ and 4H-SiC(0001), with two interfaces", "formula": "La27Y7C120H24O63Si120", "method": "Quenched from the melt with the learned potential PET-MAD, and partly relaxed in r²SCAN with the channel's inner planes held. The barriers use this stack's line-up, HSE06 edges for the channel, and dielectric-dependent PBE0 edges for the vibrating glass. The channel is two mirrored halves, whose backs are capped with hydrogen and face each other across a gap.", "check_against_measurements": {"summary": "Barriers for holes were compared with 18 photoemission values from three groups, mostly of simple oxides on GaN. A change of insulator within one group's values was 0.63 eV off, against 1.03 eV for predicting no change, but among the metal oxides alone it was hardly better than predicting no change. Barriers for electrons failed the same check (1.6 eV off, no better than no change), and oxynitrides, the interface's own dipole and the other properties are unchecked.", "properties": {"barrier for holes": {"bar": "missed, with an error in a change of 0.63 eV, where 0.5 was allowed and predicting no change gives 1.03", "least_change_taken_as_resolved": "0.65 eV"}}, "failed": {"barrier for electrons": "an error in a change of 1.63 eV, against a bar of 0.50 and 1.60 for predicting no change"}}, "known_limit": "Against 12 measured cases on GaN and SiC, ten of this method's conduction edges were within about 0.8 eV, as often high as low. MgO's was about 3 eV too low, and that of an oxide of Al and Ti 1.5 eV too high. So a change in the barrier for electrons between insulators was no better than predicting none.", "caveats": ["By our own rule, a cell is partly crystallised if its cations' strongest Bragg peak is over half a perfect crystal's. Glassy ones have 0.15 to 0.4 of it, and some lie between.", "The hybrid's gaps of these glasses can miss those of real films by about 2 eV either way. Silica's is 9.9 eV against a measured 8.9 (Afanas'ev and Stesmans, 2000), and MgO's barriers on GaN are 2.3 eV for holes and 0.1 for electrons, against a measured 1.2 and 2.8 (Supardan and colleagues, 2019)."], "caution": "Some of these results are doubtful; see the notes after them.", "quench_ps": 13.8, "partly_crystallised": true, "strongest_bragg_peak_of_the_cations": 0.593, "barriers_ev": {"electrons": -0.134, "holes": 2.221}, "r2scan_gap_at_one_k_point_ev": 1.527, "largest_force_left_ev_angstrom": 0.089, "structure_from_learned_potential": {"lattice_angstrom": [[9.228, 5.328, 0.0], [-9.228, 5.328, 0.0], [0.0, 0.0, 45.961]], "sites_fractional": [["Si", 0.9967, 0.5008, 0.5962], ["Si", 0.1726, 0.835, 0.599], ["Si", 0.0023, 0.0074, 0.5986], ["Si", 0.166, 0.3433, 0.5956], ["Si", 0.346, 0.6723, 0.5952], ["Si", 0.3318, 0.1669, 0.5962], ["Si", 0.4962, 0.4952, 0.5964], ["Si", 0.6726, 0.841, 0.5969], ["Si", 0.5049, 0.9996, 0.5959], ["Si", 0.6582, 0.3266, 0.5966], ["Si", 0.8315, 0.6673, 0.599], ["Si", 0.8354, 0.1746, 0.595], ["C", 0.1703, 0.6682, 0.5842], ["C", 0.3349, 0.0002, 0.5835], ["C", 0.1666, 0.172, 0.5836], ["C", 0.3357, 0.5022, 0.5817], ["C", 0.5069, 0.8374, 0.5814], ["C", 0.4972, 0.3317, 0.5821], ["C", 0.6662, 0.6676, 0.5844], ["C", 0.8378, 0.0057, 0.5829], ["C", 0.6662, 0.1675, 0.5817], ["C", 0.8286, 0.4997, 0.584], ["C", 0.0022, 0.8356, 0.5856], ["C", 0.0006, 0.3392, 0.5814], ["Si", 0.1672, 0.6671, 0.5421], ["Si", 0.3333, 0.9996, 0.5419], ["Si", 0.1662, 0.1673, 0.5419], ["Si", 0.3337, 0.5002, 0.5411], ["Si", 0.5015, 0.8341, 0.541], ["Si", 0.4994, 0.333, 0.5413], ["Si", 0.6667, 0.6668, 0.5423], ["Si", 0.8342, 0.0008, 0.5418], ["Si", 0.6663, 0.1668, 0.5412], ["Si", 0.8321, 0.5, 0.5421], ["Si", 0.0004, 0.8337, 0.5428], ["Si", 0.0001, 0.3344, 0.5409], ["C", 0.1667, 0.5, 0.5279], ["C", 0.3333, 0.8333, 0.5279], ["C", 0.1667, 1.0, 0.5279], ["C", 0.3333, 0.3333, 0.5279], ["C", 0.5, 0.6667, 0.5279], ["C", 0.5, 0.1667, 0.5279], ["C", 0.6667, 0.5, 0.5279], ["C", 0.8333, 0.8333, 0.5279], ["C", 0.6667, 1.0, 0.5279], ["C", 0.8333, 0.3333, 0.5279], ["C", 0.0, 0.6667, 0.5279], ["C", 0.0, 0.1667, 0.5279], ["Si", 0.1667, 0.5, 0.4867], ["Si", 0.3333, 0.8333, 0.4867], ["Si", 0.1667, 1.0, 0.4867], ["Si", 0.3333, 0.3333, 0.4867], ["Si", 0.5, 0.6667, 0.4867], ["Si", 0.5, 0.1667, 0.4867], ["Si", 0.6667, 0.5, 0.4867], ["Si", 0.8333, 0.8333, 0.4867], ["Si", 0.6667, 1.0, 0.4867], ["Si", 0.8333, 0.3333, 0.4867], ["Si", 0.0, 0.6667, 0.4867], ["Si", 0.0, 0.1667, 0.4867], ["C", 0.1667, 0.6667, 0.473], ["C", 0.3333, 0.0, 0.473], ["C", 0.1667, 0.1667, 0.473], ["C", 0.3333, 0.5, 0.473], ["C", 0.5, 0.8333, 0.473], ["C", 0.5, 0.3333, 0.473], ["C", 0.6667, 0.6667, 0.473], ["C", 0.8333, 0.0, 0.473], ["C", 0.6667, 0.1667, 0.473], ["C", 0.8333, 0.5, 0.473], ["C", 0.0, 0.8333, 0.473], ["C", 0.0, 0.3333, 0.473], ["Si", 0.1667, 0.6667, 0.4319], ["Si", 0.3333, 0.0, 0.4319], ["Si", 0.1667, 0.1667, 0.4319], ["Si", 0.3333, 0.5, 0.4319], ["Si", 0.5, 0.8333, 0.4319], ["Si", 0.5, 0.3333, 0.4319], ["Si", 0.6667, 0.6667, 0.4319], ["Si", 0.8333, 0.0, 0.4319], ["Si", 0.6667, 0.1667, 0.4319], ["Si", 0.8333, 0.5, 0.4319], ["Si", 0.0, 0.8333, 0.4319], ["Si", 0.0, 0.3333, 0.4319], ["C", 1.0, 0.5, 0.4183], ["C", 0.1667, 0.8333, 0.4183], ["C", 0.0, 0.0, 0.4183], ["C", 0.1667, 0.3333, 0.4183], ["C", 0.3333, 0.6667, 0.4183], ["C", 0.3333, 0.1667, 0.4183], ["C", 0.5, 0.5, 0.4183], ["C", 0.6667, 0.8333, 0.4183], ["C", 0.5, 1.0, 0.4183], ["C", 0.6667, 0.3333, 0.4183], ["C", 0.8333, 0.6667, 0.4183], ["C", 0.8333, 0.1667, 0.4183], ["Si", 1.0, 0.5, 0.3771], ["Si", 0.1667, 0.8333, 0.3771], ["Si", 0.0, 0.0, 0.3771], ["Si", 0.1667, 0.3333, 0.3771], ["Si", 0.3333, 0.6667, 0.3771], ["Si", 0.3333, 0.1667, 0.3771], ["Si", 0.5, 0.5, 0.3771], ["Si", 0.6667, 0.8333, 0.3771], ["Si", 0.5, 1.0, 0.3771], ["Si", 0.6667, 0.3333, 0.3771], ["Si", 0.8333, 0.6667, 0.3771], ["Si", 0.8333, 0.1667, 0.3771], ["C", 0.1667, 0.6667, 0.3634], ["C", 0.3333, 0.0, 0.3634], ["C", 0.1667, 0.1667, 0.3634], ["C", 0.3333, 0.5, 0.3634], ["C", 0.5, 0.8333, 0.3634], ["C", 0.5, 0.3333, 0.3634], ["C", 0.6667, 0.6667, 0.3634], ["C", 0.8333, 0.0, 0.3634], ["C", 0.6667, 0.1667, 0.3634], ["C", 0.8333, 0.5, 0.3634], ["C", 0.0, 0.8333, 0.3634], ["C", 0.0, 0.3333, 0.3634], ["H", 0.1667, 0.6667, 0.3401], ["H", 0.3333, 0.0, 0.3401], ["H", 0.1667, 0.1667, 0.3401], ["H", 0.3333, 0.5, 0.3401], ["H", 0.5, 0.8333, 0.3401], ["H", 0.5, 0.3333, 0.3401], ["H", 0.6667, 0.6667, 0.3401], ["H", 0.8333, 0.0, 0.3401], ["H", 0.6667, 0.1667, 0.3401], ["H", 0.8333, 0.5, 0.3401], ["H", 0.0, 0.8333, 0.3401], ["H", 0.0, 0.3333, 0.3401], ["Si", 0.9994, 0.4989, 0.9999], ["Si", 0.1702, 0.8276, 1.0], ["Si", 0.9991, 0.9977, 0.9984], ["Si", 0.1657, 0.3319, 0.9975], ["Si", 0.3371, 0.6663, 0.0003], ["Si", 0.3289, 0.1601, 0.9997], ["Si", 0.4993, 0.4993, 0.9997], ["Si", 0.6668, 0.8377, 0.0001], ["Si", 0.4982, 0.9981, 0.0056], ["Si", 0.6604, 0.3272, 0.9989], ["Si", 0.8303, 0.6648, 0.9973], ["Si", 0.8287, 0.1649, 0.9994], ["C", 0.1678, 0.6628, 0.0142], ["C", 0.3308, 0.9973, 0.015], ["C", 0.1647, 0.1651, 0.0129], ["C", 0.3318, 0.497, 0.0134], ["C", 0.5001, 0.8323, 0.0153], ["C", 0.4965, 0.3297, 0.0132], ["C", 0.6665, 0.6681, 0.0129], ["C", 0.8346, 0.0011, 0.0135], ["C", 0.6656, 0.1664, 0.0147], ["C", 0.8291, 0.4971, 0.0125], ["C", 0.0001, 0.8301, 0.0121], ["C", 0.9984, 0.3308, 0.0128], ["Si", 0.1666, 0.6658, 0.0548], ["Si", 0.3326, 0.9996, 0.0556], ["Si", 0.1661, 0.1669, 0.0541], ["Si", 0.3325, 0.4989, 0.0544], ["Si", 0.5, 0.833, 0.0558], ["Si", 0.4993, 0.3328, 0.0544], ["Si", 0.6671, 0.667, 0.0542], ["Si", 0.8342, 0.0004, 0.0544], ["Si", 0.6668, 0.1671, 0.0554], ["Si", 0.8323, 0.4998, 0.054], ["Si", 0.9995, 0.8325, 0.0538], ["Si", 0.0002, 0.3328, 0.0541], ["C", 0.1667, 0.5, 0.0684], ["C", 0.3333, 0.8333, 0.0684], ["C", 0.1667, 1.0, 0.0684], ["C", 0.3333, 0.3333, 0.0684], ["C", 0.5, 0.6667, 0.0684], ["C", 0.5, 0.1667, 0.0684], ["C", 0.6667, 0.5, 0.0684], ["C", 0.8333, 0.8333, 0.0684], ["C", 0.6667, 1.0, 0.0684], ["C", 0.8333, 0.3333, 0.0684], ["C", 0.0, 0.6667, 0.0684], ["C", 0.0, 0.1667, 0.0684], ["Si", 0.1667, 0.5, 0.1096], ["Si", 0.3333, 0.8333, 0.1096], ["Si", 0.1667, 1.0, 0.1096], ["Si", 0.3333, 0.3333, 0.1096], ["Si", 0.5, 0.6667, 0.1096], ["Si", 0.5, 0.1667, 0.1096], ["Si", 0.6667, 0.5, 0.1096], ["Si", 0.8333, 0.8333, 0.1096], ["Si", 0.6667, 1.0, 0.1096], ["Si", 0.8333, 0.3333, 0.1096], ["Si", 0.0, 0.6667, 0.1096], ["Si", 0.0, 0.1667, 0.1096], ["C", 0.1667, 0.6667, 0.1233], ["C", 0.3333, 0.0, 0.1233], ["C", 0.1667, 0.1667, 0.1233], ["C", 0.3333, 0.5, 0.1233], ["C", 0.5, 0.8333, 0.1233], ["C", 0.5, 0.3333, 0.1233], ["C", 0.6667, 0.6667, 0.1233], ["C", 0.8333, 0.0, 0.1233], ["C", 0.6667, 0.1667, 0.1233], ["C", 0.8333, 0.5, 0.1233], ["C", 0.0, 0.8333, 0.1233], ["C", 0.0, 0.3333, 0.1233], ["Si", 0.1667, 0.6667, 0.1644], ["Si", 0.3333, 0.0, 0.1644], ["Si", 0.1667, 0.1667, 0.1644], ["Si", 0.3333, 0.5, 0.1644], ["Si", 0.5, 0.8333, 0.1644], ["Si", 0.5, 0.3333, 0.1644], ["Si", 0.6667, 0.6667, 0.1644], ["Si", 0.8333, 0.0, 0.1644], ["Si", 0.6667, 0.1667, 0.1644], ["Si", 0.8333, 0.5, 0.1644], ["Si", 0.0, 0.8333, 0.1644], ["Si", 0.0, 0.3333, 0.1644], ["C", 1.0, 0.5, 0.1779], ["C", 0.1667, 0.8333, 0.1779], ["C", 0.0, 0.0, 0.1779], ["C", 0.1667, 0.3333, 0.1779], ["C", 0.3333, 0.6667, 0.1779], ["C", 0.3333, 0.1667, 0.1779], ["C", 0.5, 0.5, 0.1779], ["C", 0.6667, 0.8333, 0.1779], ["C", 0.5, 1.0, 0.1779], ["C", 0.6667, 0.3333, 0.1779], ["C", 0.8333, 0.6667, 0.1779], ["C", 0.8333, 0.1667, 0.1779], ["Si", 1.0, 0.5, 0.2191], ["Si", 0.1667, 0.8333, 0.2191], ["Si", 0.0, 0.0, 0.2191], ["Si", 0.1667, 0.3333, 0.2191], ["Si", 0.3333, 0.6667, 0.2191], ["Si", 0.3333, 0.1667, 0.2191], ["Si", 0.5, 0.5, 0.2191], ["Si", 0.6667, 0.8333, 0.2191], ["Si", 0.5, 1.0, 0.2191], ["Si", 0.6667, 0.3333, 0.2191], ["Si", 0.8333, 0.6667, 0.2191], ["Si", 0.8333, 0.1667, 0.2191], ["C", 0.1667, 0.6667, 0.2329], ["C", 0.3333, 0.0, 0.2329], ["C", 0.1667, 0.1667, 0.2329], ["C", 0.3333, 0.5, 0.2329], ["C", 0.5, 0.8333, 0.2329], ["C", 0.5, 0.3333, 0.2329], ["C", 0.6667, 0.6667, 0.2329], ["C", 0.8333, 0.0, 0.2329], ["C", 0.6667, 0.1667, 0.2329], ["C", 0.8333, 0.5, 0.2329], ["C", 0.0, 0.8333, 0.2329], ["C", 0.0, 0.3333, 0.2329], ["H", 0.1667, 0.6667, 0.2561], ["H", 0.3333, 0.0, 0.2561], ["H", 0.1667, 0.1667, 0.2561], ["H", 0.3333, 0.5, 0.2561], ["H", 0.5, 0.8333, 0.2561], ["H", 0.5, 0.3333, 0.2561], ["H", 0.6667, 0.6667, 0.2561], ["H", 0.8333, 0.0, 0.2561], ["H", 0.6667, 0.1667, 0.2561], ["H", 0.8333, 0.5, 0.2561], ["H", 0.0, 0.8333, 0.2561], ["H", 0.0, 0.3333, 0.2561], ["O", 0.8934, 0.1661, 0.7487], ["O", 0.5376, 0.2193, 0.7822], ["O", 0.8269, 0.6657, 0.6356], ["La", 0.9856, 0.3835, 0.7256], ["O", 0.8054, 0.4065, 0.749], ["O", 0.094, 0.7417, 0.9078], ["O", 0.1968, 0.5932, 0.7458], ["La", 0.5928, 0.6589, 0.6634], ["O", 0.3262, 0.1622, 0.6319], ["O", 0.1663, 0.3323, 0.9618], ["O", 0.9469, 0.1492, 0.8533], ["O", 0.6856, 0.1601, 0.8961], ["Y", 0.4721, 0.0064, 0.8068], ["La", 0.4313, 0.0723, 0.6643], ["O", 0.8634, 0.8847, 0.6931], ["O", 0.1236, 0.1082, 0.8013], ["O", 0.3208, 0.137, 0.9646], ["O", 0.3607, 0.6806, 0.9656], ["O", 0.8614, 0.6279, 0.7964], ["O", 0.6044, 0.4289, 0.9053], ["O", 0.1652, 0.3696, 0.631], ["O", 0.2698, 0.2904, 0.7454], ["O", 0.0066, 0.0183, 0.6349], ["O", 0.3479, 0.5326, 0.6866], ["La", 0.1963, 0.589, 0.9298], ["Y", 0.0444, 0.8711, 0.7955], ["O", 0.8202, 0.6591, 0.9615], ["O", 0.7836, 0.9145, 0.9041], ["O", 0.9885, 0.502, 0.6321], ["O", 0.6598, 0.8554, 0.9653], ["O", 0.3595, 0.0496, 0.8425], ["Y", 0.5925, 0.7548, 0.7979], ["La", 0.1929, 0.6008, 0.6591], ["O", 0.6078, 0.6434, 0.7572], ["O", 0.3573, 0.3192, 0.8471], ["O", 0.5131, 0.9916, 0.6313], ["Y", 0.7701, 0.387, 0.7982], ["La", 0.8834, 0.1172, 0.8001], ["Y", 0.8142, 0.6741, 0.8413], ["La", 0.6169, 0.6996, 0.93], ["O", 0.7538, 0.2315, 0.6947], ["Y", 0.0136, 0.8511, 0.6637], ["O", 0.8283, 0.8742, 0.8079], ["O", 0.973, 0.3846, 0.8046], ["La", 0.7967, 0.6299, 0.7372], ["O", 0.806, 0.1597, 0.9645], ["O", 0.7643, 0.4478, 0.8465], ["O", 0.3762, 0.682, 0.6303], ["La", 0.8173, 0.4711, 0.9316], ["O", 0.4414, 0.8053, 0.8287], ["O", 0.1967, 0.8297, 0.9653], ["O", 0.6199, 0.9612, 0.7778], ["O", 0.6328, 0.3046, 0.6319], ["La", 0.3558, 0.2922, 0.7936], ["O", 0.664, 0.5265, 0.6947], ["La", 0.0505, 0.0723, 0.7271], ["O", 0.3713, 0.5248, 0.9081], ["Y", 0.1415, 0.9417, 0.9339], ["La", 0.934, 0.3596, 0.8607], ["O", 0.4412, 0.9653, 0.7111], ["O", 0.502, 0.5002, 0.9645], ["O", 0.1943, 0.0186, 0.6916], ["O", 0.0463, 0.2369, 0.6922], ["O", 0.9863, 0.3888, 0.909], ["La", 0.5467, 0.2483, 0.869], ["La", 0.254, 0.2862, 0.6639], ["La", 0.1362, 0.0963, 0.8575], ["O", 0.6216, 0.6923, 0.8468], ["La", 0.1958, 0.6097, 0.8004], ["La", 0.7919, 0.4427, 0.6656], ["La", 0.3805, 0.5306, 0.7366], ["La", 0.6362, 0.126, 0.7394], ["O", 0.6869, 0.8553, 0.6325], ["O", 0.0186, 0.8532, 0.7477], ["O", 0.8407, 0.1962, 0.6297], ["La", 0.3818, 0.5468, 0.8587], ["O", 0.6914, 0.1556, 0.8292], ["O", 0.4813, 0.4755, 0.632], ["O", 0.6476, 0.3063, 0.9636], ["O", 0.0276, 0.652, 0.6941], ["O", 0.462, 0.8374, 0.8996], ["La", 0.2593, 0.8304, 0.8704], ["La", 0.9475, 0.1487, 0.9282], ["O", 0.1415, 0.1289, 0.9075], ["O", 0.1835, 0.8336, 0.6355], ["La", 0.3692, 0.3188, 0.9298], ["O", 0.1701, 0.5729, 0.853], ["O", 0.3667, 0.5314, 0.7966], ["La", 0.6713, 0.9559, 0.8672], ["O", 0.3644, 0.055, 0.9076], ["O", 0.043, 0.8415, 0.845], ["La", 0.8224, 0.0655, 0.6665], ["O", 0.9996, 0.9967, 0.9628], ["La", 0.211, 0.8214, 0.7301], ["O", 0.0034, 0.5065, 0.9648], ["O", 0.2439, 0.8508, 0.7839], ["La", 0.5325, 0.0298, 0.9352]]}, "structure_after_r2scan": {"lattice_angstrom": [[9.228, 5.328, 0.0], [-9.228, 5.328, 0.0], [0.0, 0.0, 45.961]], "sites_fractional": [["Si", 0.9961, 0.4998, 0.5958], ["Si", 0.1719, 0.8338, 0.5989], ["Si", 0.0013, 0.0083, 0.5974], ["Si", 0.1655, 0.3425, 0.5951], ["Si", 0.3447, 0.6712, 0.5953], ["Si", 0.3324, 0.1665, 0.596], ["Si", 0.4946, 0.4935, 0.5959], ["Si", 0.6704, 0.8381, 0.5964], ["Si", 0.5056, 0.9996, 0.5958], ["Si", 0.6579, 0.3262, 0.5958], ["Si", 0.8292, 0.6644, 0.5984], ["Si", 0.835, 0.1743, 0.5947], ["C", 0.1695, 0.6675, 0.584], ["C", 0.3348, 0.9994, 0.5836], ["C", 0.1671, 0.1717, 0.5832], ["C", 0.3349, 0.5018, 0.5815], ["C", 0.5054, 0.8364, 0.5814], ["C", 0.4967, 0.3309, 0.5817], ["C", 0.665, 0.6659, 0.5839], ["C", 0.8357, 0.0045, 0.5827], ["C", 0.6661, 0.1668, 0.5815], ["C", 0.8286, 0.499, 0.5835], ["C", 0.0011, 0.8351, 0.5858], ["C", 1.0, 0.3381, 0.5811], ["Si", 0.1673, 0.667, 0.5421], ["Si", 0.3334, 0.9995, 0.542], ["Si", 0.1666, 0.1676, 0.5418], ["Si", 0.3337, 0.5002, 0.5411], ["Si", 0.5012, 0.8339, 0.5411], ["Si", 0.4992, 0.3327, 0.5412], ["Si", 0.6663, 0.6663, 0.5421], ["Si", 0.8337, 0.0007, 0.5416], ["Si", 0.6663, 0.1665, 0.5411], ["Si", 0.832, 0.4997, 0.5419], ["Si", 0.0002, 0.8335, 0.5427], ["Si", 0.0, 0.3343, 0.5409], ["C", 0.1667, 0.5, 0.5279], ["C", 0.3333, 0.8333, 0.5279], ["C", 0.1667, 1.0, 0.5279], ["C", 0.3333, 0.3333, 0.5279], ["C", 0.5, 0.6667, 0.5279], ["C", 0.5, 0.1667, 0.5279], ["C", 0.6667, 0.5, 0.5279], ["C", 0.8333, 0.8333, 0.5279], ["C", 0.6667, 1.0, 0.5279], ["C", 0.8333, 0.3333, 0.5279], ["C", 0.0, 0.6667, 0.5279], ["C", 0.0, 0.1667, 0.5279], ["Si", 0.1667, 0.5, 0.4867], ["Si", 0.3333, 0.8333, 0.4867], ["Si", 0.1667, 1.0, 0.4867], ["Si", 0.3333, 0.3333, 0.4867], ["Si", 0.5, 0.6667, 0.4867], ["Si", 0.5, 0.1667, 0.4867], ["Si", 0.6667, 0.5, 0.4867], ["Si", 0.8333, 0.8333, 0.4867], ["Si", 0.6667, 1.0, 0.4867], ["Si", 0.8333, 0.3333, 0.4867], ["Si", 0.0, 0.6667, 0.4867], ["Si", 0.0, 0.1667, 0.4867], ["C", 0.1667, 0.6667, 0.473], ["C", 0.3333, 0.0, 0.473], ["C", 0.1667, 0.1667, 0.473], ["C", 0.3333, 0.5, 0.473], ["C", 0.5, 0.8333, 0.473], ["C", 0.5, 0.3333, 0.473], ["C", 0.6667, 0.6667, 0.473], ["C", 0.8333, 0.0, 0.473], ["C", 0.6667, 0.1667, 0.473], ["C", 0.8333, 0.5, 0.473], ["C", 0.0, 0.8333, 0.473], ["C", 0.0, 0.3333, 0.473], ["Si", 0.1667, 0.6667, 0.4319], ["Si", 0.3333, 0.0, 0.4319], ["Si", 0.1667, 0.1667, 0.4319], ["Si", 0.3333, 0.5, 0.4319], ["Si", 0.5, 0.8333, 0.4319], ["Si", 0.5, 0.3333, 0.4319], ["Si", 0.6667, 0.6667, 0.4319], ["Si", 0.8333, 0.0, 0.4319], ["Si", 0.6667, 0.1667, 0.4319], ["Si", 0.8333, 0.5, 0.4319], ["Si", 0.0, 0.8333, 0.4319], ["Si", 0.0, 0.3333, 0.4319], ["C", 1.0, 0.5, 0.4183], ["C", 0.1667, 0.8333, 0.4183], ["C", 0.0, 0.0, 0.4183], ["C", 0.1667, 0.3333, 0.4183], ["C", 0.3333, 0.6667, 0.4183], ["C", 0.3333, 0.1667, 0.4183], ["C", 0.5, 0.5, 0.4183], ["C", 0.6667, 0.8333, 0.4183], ["C", 0.5, 1.0, 0.4183], ["C", 0.6667, 0.3333, 0.4183], ["C", 0.8333, 0.6667, 0.4183], ["C", 0.8333, 0.1667, 0.4183], ["Si", 1.0, 0.5, 0.3771], ["Si", 0.1667, 0.8333, 0.3771], ["Si", 0.0, 0.0, 0.3771], ["Si", 0.1667, 0.3333, 0.3771], ["Si", 0.3333, 0.6667, 0.3771], ["Si", 0.3333, 0.1667, 0.3771], ["Si", 0.5, 0.5, 0.3771], ["Si", 0.6667, 0.8333, 0.3771], ["Si", 0.5, 1.0, 0.3771], ["Si", 0.6667, 0.3333, 0.3771], ["Si", 0.8333, 0.6667, 0.3771], ["Si", 0.8333, 0.1667, 0.3771], ["C", 0.1667, 0.6667, 0.3634], ["C", 0.3333, 0.0, 0.3634], ["C", 0.1667, 0.1667, 0.3634], ["C", 0.3333, 0.5, 0.3634], ["C", 0.5, 0.8333, 0.3634], ["C", 0.5, 0.3333, 0.3634], ["C", 0.6667, 0.6667, 0.3634], ["C", 0.8333, 0.0, 0.3634], ["C", 0.6667, 0.1667, 0.3634], ["C", 0.8333, 0.5, 0.3634], ["C", 0.0, 0.8333, 0.3634], ["C", 0.0, 0.3333, 0.3634], ["H", 0.1667, 0.6667, 0.3401], ["H", 0.3333, 0.0, 0.3401], ["H", 0.1667, 0.1667, 0.3401], ["H", 0.3333, 0.5, 0.3401], ["H", 0.5, 0.8333, 0.3401], ["H", 0.5, 0.3333, 0.3401], ["H", 0.6667, 0.6667, 0.3401], ["H", 0.8333, 0.0, 0.3401], ["H", 0.6667, 0.1667, 0.3401], ["H", 0.8333, 0.5, 0.3401], ["H", 0.0, 0.8333, 0.3401], ["H", 0.0, 0.3333, 0.3401], ["Si", 0.9969, 0.4975, 0.0], ["Si", 0.1719, 0.8286, 0.9996], ["Si", 0.9995, 0.998, 0.9989], ["Si", 0.1644, 0.3317, 0.9976], ["Si", 0.3359, 0.6649, 0.9993], ["Si", 0.3307, 0.1613, 1.0], ["Si", 0.4983, 0.4971, 0.9992], ["Si", 0.6694, 0.8391, 0.9994], ["Si", 0.4999, 0.999, 0.0103], ["Si", 0.6601, 0.3278, 0.9995], ["Si", 0.8324, 0.6655, 0.997], ["Si", 0.8309, 0.1655, 0.0], ["C", 0.1677, 0.6628, 0.0135], ["C", 0.332, 0.9974, 0.0151], ["C", 0.1656, 0.1655, 0.0127], ["C", 0.3321, 0.4975, 0.0129], ["C", 0.5002, 0.8317, 0.0144], ["C", 0.4967, 0.3302, 0.0135], ["C", 0.6666, 0.6679, 0.012], ["C", 0.835, 0.0007, 0.0137], ["C", 0.6663, 0.1665, 0.015], ["C", 0.829, 0.4976, 0.0127], ["C", 0.002, 0.8308, 0.0119], ["C", 0.9989, 0.3317, 0.0131], ["Si", 0.1663, 0.6652, 0.0544], ["Si", 0.3322, 0.9997, 0.0562], ["Si", 0.1664, 0.1673, 0.054], ["Si", 0.3321, 0.4987, 0.0541], ["Si", 0.4999, 0.8319, 0.0559], ["Si", 0.4992, 0.3334, 0.0544], ["Si", 0.6674, 0.667, 0.0537], ["Si", 0.8345, 0.0001, 0.0545], ["Si", 0.6676, 0.1677, 0.0561], ["Si", 0.8321, 0.5001, 0.054], ["Si", 0.9998, 0.832, 0.0537], ["Si", 0.0005, 0.3329, 0.0542], ["C", 0.1667, 0.5, 0.0684], ["C", 0.3333, 0.8333, 0.0684], ["C", 0.1667, 1.0, 0.0684], ["C", 0.3333, 0.3333, 0.0684], ["C", 0.5, 0.6667, 0.0684], ["C", 0.5, 0.1667, 0.0684], ["C", 0.6667, 0.5, 0.0684], ["C", 0.8333, 0.8333, 0.0684], ["C", 0.6667, 1.0, 0.0684], ["C", 0.8333, 0.3333, 0.0684], ["C", 0.0, 0.6667, 0.0684], ["C", 0.0, 0.1667, 0.0684], ["Si", 0.1667, 0.5, 0.1096], ["Si", 0.3333, 0.8333, 0.1096], ["Si", 0.1667, 1.0, 0.1096], ["Si", 0.3333, 0.3333, 0.1096], ["Si", 0.5, 0.6667, 0.1096], ["Si", 0.5, 0.1667, 0.1096], ["Si", 0.6667, 0.5, 0.1096], ["Si", 0.8333, 0.8333, 0.1096], ["Si", 0.6667, 1.0, 0.1096], ["Si", 0.8333, 0.3333, 0.1096], ["Si", 0.0, 0.6667, 0.1096], ["Si", 0.0, 0.1667, 0.1096], ["C", 0.1667, 0.6667, 0.1233], ["C", 0.3333, 0.0, 0.1233], ["C", 0.1667, 0.1667, 0.1233], ["C", 0.3333, 0.5, 0.1233], ["C", 0.5, 0.8333, 0.1233], ["C", 0.5, 0.3333, 0.1233], ["C", 0.6667, 0.6667, 0.1233], ["C", 0.8333, 0.0, 0.1233], ["C", 0.6667, 0.1667, 0.1233], ["C", 0.8333, 0.5, 0.1233], ["C", 0.0, 0.8333, 0.1233], ["C", 0.0, 0.3333, 0.1233], ["Si", 0.1667, 0.6667, 0.1644], ["Si", 0.3333, 0.0, 0.1644], ["Si", 0.1667, 0.1667, 0.1644], ["Si", 0.3333, 0.5, 0.1644], ["Si", 0.5, 0.8333, 0.1644], ["Si", 0.5, 0.3333, 0.1644], ["Si", 0.6667, 0.6667, 0.1644], ["Si", 0.8333, 0.0, 0.1644], ["Si", 0.6667, 0.1667, 0.1644], ["Si", 0.8333, 0.5, 0.1644], ["Si", 0.0, 0.8333, 0.1644], ["Si", 0.0, 0.3333, 0.1644], ["C", 1.0, 0.5, 0.1779], ["C", 0.1667, 0.8333, 0.1779], ["C", 0.0, 0.0, 0.1779], ["C", 0.1667, 0.3333, 0.1779], ["C", 0.3333, 0.6667, 0.1779], ["C", 0.3333, 0.1667, 0.1779], ["C", 0.5, 0.5, 0.1779], ["C", 0.6667, 0.8333, 0.1779], ["C", 0.5, 1.0, 0.1779], ["C", 0.6667, 0.3333, 0.1779], ["C", 0.8333, 0.6667, 0.1779], ["C", 0.8333, 0.1667, 0.1779], ["Si", 1.0, 0.5, 0.2191], ["Si", 0.1667, 0.8333, 0.2191], ["Si", 0.0, 0.0, 0.2191], ["Si", 0.1667, 0.3333, 0.2191], ["Si", 0.3333, 0.6667, 0.2191], ["Si", 0.3333, 0.1667, 0.2191], ["Si", 0.5, 0.5, 0.2191], ["Si", 0.6667, 0.8333, 0.2191], ["Si", 0.5, 1.0, 0.2191], ["Si", 0.6667, 0.3333, 0.2191], ["Si", 0.8333, 0.6667, 0.2191], ["Si", 0.8333, 0.1667, 0.2191], ["C", 0.1667, 0.6667, 0.2329], ["C", 0.3333, 0.0, 0.2329], ["C", 0.1667, 0.1667, 0.2329], ["C", 0.3333, 0.5, 0.2329], ["C", 0.5, 0.8333, 0.2329], ["C", 0.5, 0.3333, 0.2329], ["C", 0.6667, 0.6667, 0.2329], ["C", 0.8333, 0.0, 0.2329], ["C", 0.6667, 0.1667, 0.2329], ["C", 0.8333, 0.5, 0.2329], ["C", 0.0, 0.8333, 0.2329], ["C", 0.0, 0.3333, 0.2329], ["H", 0.1667, 0.6667, 0.2561], ["H", 0.3333, 0.0, 0.2561], ["H", 0.1667, 0.1667, 0.2561], ["H", 0.3333, 0.5, 0.2561], ["H", 0.5, 0.8333, 0.2561], ["H", 0.5, 0.3333, 0.2561], ["H", 0.6667, 0.6667, 0.2561], ["H", 0.8333, 0.0, 0.2561], ["H", 0.6667, 0.1667, 0.2561], ["H", 0.8333, 0.5, 0.2561], ["H", 0.0, 0.8333, 0.2561], ["H", 0.0, 0.3333, 0.2561], ["O", 0.8626, 0.1324, 0.7473], ["O", 0.5088, 0.1893, 0.7822], ["O", 0.8222, 0.6595, 0.635], ["La", 0.9667, 0.3624, 0.7264], ["O", 0.7763, 0.3742, 0.7488], ["O", 0.0598, 0.7064, 0.9083], ["O", 0.1789, 0.5655, 0.747], ["La", 0.5897, 0.6487, 0.6631], ["O", 0.3247, 0.159, 0.6319], ["O", 0.1619, 0.3319, 0.9617], ["O", 0.9186, 0.1202, 0.8526], ["O", 0.646, 0.1206, 0.8961], ["Y", 0.4448, 0.9762, 0.8064], ["La", 0.4203, 0.0582, 0.6642], ["O", 0.8479, 0.8739, 0.6898], ["O", 0.0931, 0.0762, 0.8], ["O", 0.3245, 0.1333, 0.9651], ["O", 0.3591, 0.6793, 0.9641], ["O", 0.8392, 0.5977, 0.7959], ["O", 0.5744, 0.3932, 0.9048], ["O", 0.1628, 0.367, 0.6305], ["O", 0.2439, 0.2635, 0.7452], ["O", 0.0051, 0.0242, 0.6337], ["O", 0.3437, 0.5188, 0.6866], ["La", 0.1729, 0.5545, 0.9303], ["Y", 0.0186, 0.8417, 0.7948], ["O", 0.831, 0.6631, 0.9611], ["O", 0.7574, 0.8809, 0.9019], ["O", 0.9872, 0.502, 0.6316], ["O", 0.663, 0.8593, 0.9644], ["O", 0.3333, 0.017, 0.8424], ["Y", 0.5673, 0.7247, 0.7974], ["La", 0.1889, 0.5888, 0.6591], ["O", 0.586, 0.6159, 0.7572], ["O", 0.3229, 0.285, 0.8466], ["O", 0.5174, 0.9933, 0.6313], ["Y", 0.7425, 0.3545, 0.7981], ["La", 0.8564, 0.0862, 0.7992], ["Y", 0.7884, 0.6452, 0.8407], ["La", 0.5759, 0.6863, 0.9305], ["O", 0.7127, 0.2006, 0.6931], ["Y", 0.0033, 0.8555, 0.6596], ["O", 0.8023, 0.8415, 0.8073], ["O", 0.9468, 0.3533, 0.803], ["La", 0.7742, 0.5985, 0.738], ["O", 0.808, 0.1627, 0.9654], ["O", 0.7372, 0.4183, 0.8457], ["O", 0.3733, 0.6805, 0.6304], ["La", 0.8003, 0.4615, 0.9317], ["O", 0.4153, 0.7765, 0.829], ["O", 0.2055, 0.8375, 0.9648], ["O", 0.5912, 0.9291, 0.7776], ["O", 0.6321, 0.3044, 0.631], ["La", 0.3253, 0.2599, 0.793], ["O", 0.6595, 0.5147, 0.6942], ["La", 0.0254, 0.0475, 0.7254], ["O", 0.343, 0.4973, 0.9074], ["Y", 0.1019, 0.9048, 0.934], ["La", 0.9078, 0.331, 0.8608], ["O", 0.4122, 0.9352, 0.7103], ["O", 0.4959, 0.4901, 0.9638], ["O", 0.1767, 0.017, 0.6892], ["O", 0.0275, 0.2274, 0.692], ["O", 0.957, 0.3571, 0.909], ["La", 0.5192, 0.22, 0.8686], ["La", 0.238, 0.271, 0.6633], ["La", 0.1043, 0.0637, 0.8579], ["O", 0.5934, 0.6578, 0.8451], ["La", 0.1688, 0.5783, 0.8003], ["La", 0.7873, 0.4304, 0.6649], ["La", 0.3605, 0.5033, 0.7364], ["La", 0.6114, 0.0984, 0.7386], ["O", 0.6839, 0.8481, 0.632], ["O", 0.9967, 0.826, 0.7465], ["O", 0.8416, 0.1971, 0.6295], ["La", 0.3564, 0.5159, 0.8578], ["O", 0.6655, 0.1264, 0.8283], ["O", 0.4782, 0.472, 0.6314], ["O", 0.6449, 0.3036, 0.9645], ["O", 0.0151, 0.6013, 0.6973], ["O", 0.4349, 0.8073, 0.901], ["La", 0.2273, 0.7982, 0.8704], ["La", 0.9101, 0.1109, 0.9287], ["O", 0.1122, 0.0991, 0.9075], ["O", 0.1801, 0.8324, 0.6355], ["La", 0.3422, 0.2958, 0.9304], ["O", 0.1426, 0.5407, 0.8528], ["O", 0.3426, 0.5019, 0.7966], ["La", 0.6405, 0.9276, 0.8669], ["O", 0.324, 0.0153, 0.9067], ["O", 0.0177, 0.8096, 0.8444], ["La", 0.7995, 0.0546, 0.6651], ["O", 0.9952, 0.9941, 0.9634], ["La", 0.1883, 0.7875, 0.7307], ["O", 0.9943, 0.502, 0.9648], ["O", 0.2171, 0.8197, 0.7839], ["La", 0.4855, 0.9997, 0.9351]]}, "definitions": "The barrier for holes is the channel's valence edge less the insulator's, and that for electrons is the insulator's conduction edge less the channel's. By our own rule, the glass's valence edge passes over one filled level for every 20 anions, which in oxides usually puts it 0.2 to 0.7 eV under the highest, and with nitrogen can put it further. Its conduction edge passes over up to as many empty levels that are spread over fewer than ten atoms.", "notes_on_the_results": {"caveats": ["Half or more of this design's stacks partly crystallised, so its mean barriers aren't those of a wholly amorphous insulator."]}, "run_times": ["r²SCAN and HSE06 on the channel's crystal (8 atoms): 8 s on 16 vCPUs (Intel Xeon).", "melt, quench and vibrations of the glass with PET-MAD, 6 runs (90 atoms): 1,531 to 1,682 s each on 4 vCPUs (AMD EPYC).", "r²SCAN relaxation of the glass in the DFT code, 6 runs (90 atoms): 115 to 492 s each on 16 vCPUs (AMD EPYC).", "levels of the glass in the DFT code, once with HSE06 and twice with dielectric-dependent PBE0, 6 runs (90 atoms): 257 to 524 s each on 16 vCPUs (AMD EPYC, Intel Xeon).", "melt and quench of the insulator on the channel with PET-MAD, 10 runs (265 atoms): 1,105 to 1,538 s each on 16 vCPUs (AMD EPYC).", "r²SCAN relaxation of the stack in the DFT code, 10 runs (361 atoms): 191 to 703 s each on 16 vCPUs (AMD EPYC, Intel Xeon)."]}